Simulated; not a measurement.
{"formula": "Mg2Pd4SnBi", "space_group": "R-3m", "property": "electric field gradients and quadrupole couplings", "method": {"name": "r²SCAN", "program": "our DFT code", "known_error": "In our tests on 74 crystals, 83 quadrupole couplings of various elements lay typically 10% from the measured ones, and within 25% four times in five, though small ones can be far off."}, "notes": ["The gradients are for atoms at rest. Vzz is the tensor's principal value of largest size. A coupling is the size of eQVzz/h, for the isotope's tabulated quadrupole moment Q (Stone, IAEA, INDC(NDS)-0833, 2021, and for Bi arXiv:2503.19488). A site's number counts its element's sites in the structure's order. The gradients are calculated with harder PAW data than usual, which can change the gradients at elements other than Bi by about a tenth.", "Spin–orbit coupling is left out, which can move the gradients at and beside Sn and Bi. In our tests it moved some heavy elements' by next to nothing, and Bi's in Bi₂Se₃ by over half."], "caution": "Some of these results are doubtful; see the notes after them.", "values": {"sites": {"Mg": {"Vzz_1e21_V_per_m2": 0.28, "asymmetry": 0.0, "isotope": "25Mg", "quadrupole_coupling_size_MHz": 1.35, "highest_NQR_line_MHz": 0.404}, "Pd1": {"Vzz_1e21_V_per_m2": -0.79, "asymmetry": 0.0, "isotope": "105Pd", "quadrupole_coupling_size_MHz": 12.5, "highest_NQR_line_MHz": 3.76}, "Pd2": {"Vzz_1e21_V_per_m2": 1.09, "asymmetry": 0.0, "isotope": "105Pd", "quadrupole_coupling_size_MHz": 17.3, "highest_NQR_line_MHz": 5.2}, "Sn": {"Vzz_1e21_V_per_m2": -2.69, "asymmetry": 0.0}, "Bi": {"Vzz_1e21_V_per_m2": 5.06, "asymmetry": 0.0, "Vzz_axis": "along c (towards a neighbouring Pd)", "isotope": "209Bi", "quadrupole_coupling_size_MHz": 51.6, "highest_NQR_line_MHz": 8.6}}}, "structure": {"cell": {"a": 4.607, "c": 22.936}, "sites": [["Mg", "6c", 0, 0, 0.2508], ["Pd", "6c", 0, 0, 0.1181], ["Pd", "6c", 0, 0, 0.3704], ["Sn", "3a", 0, 0, 0], ["Bi", "3b", 0, 0, 0.5]], "relaxed_in": "r²SCAN", "starting_structure": "a calculated one from the Alexandria database"}, "ground_state": {"method": "r²SCAN", "program": "our DFT code", "energy_above_hull_meV_per_atom": 43, "magnetic_order": "none"}, "notes_on_the_results": {"notes": ["At Bi, a coarser mesh of k-points changes the gradient by 8%.", "By Löwdin's projections, Bi's p orbital along the axis of Vzz holds 1.23 electrons, and the two across it 1.25 each on average. These counts move charge from anions to cations, so they compare only between sites with like neighbours, and to about 0.03 electron. In our tests an imbalance of under 0.2 electron followed the gradient poorly.", "The gradient at Pd1 and Pd2 is what is left of large parts that cancel. In our repeats of gradients over 0.3 × 10²¹ V/m² that passed our other checks, our DFT code's and VASP's sizes differed by over a quarter at 3 of 36 sites of Pd and 12 of 55 of Pt.", "At Mg, Pd1, Pd2 and Sn, a coarser mesh of k-points may change the gradient by up to a quarter, or by 0.04 × 10²¹ V/m² where it is small."]}, "run_times": {"this_property": ["Our DFT code, r²SCAN single point with electric field gradients (8 atoms, 2,916 k-points, 800 eV cutoff): 35 s on 16 vCPUs (AMD EPYC).", "Our DFT code, r²SCAN single point with electric field gradients (8 atoms, 1,372 k-points, 800 eV cutoff): 59 s on 4 vCPUs (AMD EPYC).", "Our DFT code, r²SCAN single point (8 atoms, 784 k-points): 24 s on 4 vCPUs (AMD EPYC).", "Together these used 15 vCPU-minutes."]}}